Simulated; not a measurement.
{"formula": "Sr2MgSnO5", "space_group": "Cmc2_1", "property": "dielectric response", "method": {"name": "r²SCAN perturbation theory, at 0 K", "program": "dft", "known_error": "In our tests against measurements, in r²SCAN, electronic permittivities of main-group and closed-shell compounds were typically 4% too high (65 crystals), and static ones under 20 were 4% off (85, mostly measured at room temperature)."}, "notes": ["The indices and the reflectance, at normal incidence, hold well below the gap and above the vibrations, and the polarisability is by Clausius and Mossotti's relation. A single permittivity is a mean over directions, and the single index and the reflectance follow from the mean electronic permittivity. The principal indices are listed lowest first, and the birefringence is their spread.", "Tensors have x along a and y in the plane of a and b, and a Born tensor is that of the atom at its site's listed position, with a row for each direction of the field. An element's sites are numbered in the structure's order.", "The listed frequencies are harmonic, at Γ and transverse, with each degenerate set given once. Stability away from Γ wasn't calculated.", "The static permittivity is for a cell that keeps its shape, so it leaves out any part from a piezoelectric strain.", "The values leave out spin–orbit coupling.", "The remaining notes are on the crystal's structure and ground state.", "The gap in r²SCAN is typically 20 to 30% too narrow, by our tests."], "structure": {"cell": {"a": 3.326, "b": 13.493, "c": 11.055}, "sites": [["Sr", "4a", 0, 0.0913, 0], ["Sr", "4a", 0, 0.1382, 0.3762], ["Mg", "4a", 0, 0.4681, 0.2242], ["Sn", "4a", 0, 0.2161, 0.6567], ["O", "4a", 0, 0.064, 0.6375], ["O", "4a", 0, 0.2747, 0.0297], ["O", "4a", 0, 0.3069, 0.2744], ["O", "4a", 0, 0.3667, 0.6795], ["O", "4a", 0, 0.4945, 0.8922]], "relaxed_in": "r²SCAN", "starting_structure": "a calculated one from the Alexandria database"}, "values": {"static_permittivity": 13.2, "electronic_permittivity": 3.62, "ionic_permittivity": 9.6, "refractive_index": 1.9, "principal_refractive_indices": [1.844, 1.919, 1.947], "birefringence": 0.103, "reflectance_below_the_gap": 0.097, "electronic_polarisability_Å3_per_formula_unit": 13.8, "static_permittivity_tensor": [[13.3, 0, 0], [0, 14.3, 0], [0, 0, 12.1]], "electronic_permittivity_tensor": [[3.79, 0, 0], [0, 3.68, 0], [0, 0, 3.4]], "born_charges_e": [{"site": "Sr1", "mean": 2.51, "tensor": [[2.31, 0, 0], [0, 2.7, 0.26], [0, 0.32, 2.51]]}, {"site": "Sr2", "mean": 2.43, "tensor": [[2.44, 0, 0], [0, 2.35, -0.07], [0, -0.11, 2.5]]}, {"site": "Mg", "mean": 1.96, "tensor": [[1.73, 0, 0], [0, 2.4, 0.13], [0, 0.1, 1.75]]}, {"site": "Sn", "mean": 3.77, "tensor": [[4.76, 0, 0], [0, 3.68, 0.15], [0, 0.06, 2.87]]}, {"site": "O1", "mean": -1.98, "tensor": [[-1.79, 0, 0], [0, -2.55, -0.1], [0, -0.1, -1.62]]}, {"site": "O2", "mean": -2.21, "tensor": [[-2.71, 0, 0], [0, -1.79, 0.15], [0, 0.03, -2.14]]}, {"site": "O3", "mean": -2.09, "tensor": [[-2.46, 0, 0], [0, -1.89, 0.05], [0, 0.03, -1.93]]}, {"site": "O4", "mean": -2.14, "tensor": [[-1.89, 0, 0], [0, -2.57, 0.02], [0, -0.09, -1.95]]}, {"site": "O5", "mean": -2.24, "tensor": [[-2.38, 0, 0], [0, -2.33, -0.23], [0, -0.22, -1.99]]}], "infrared_active_frequencies_cm-1": [61, 91, 94, 110, 114, 117, 120, 154, 174, 177, 184, 201, 205, 220, 225, 249, 255, 260, 263, 301, 302, 331, 334, 351, 368, 375, 377, 399, 420, 441, 451, 478, 493, 493, 504, 508, 529, 570, 576, 586, 587, 635], "permittivity_that_each_adds": [0.23, 0.42, 0.15, 0.1, 0.0, 0.0, 0.0, 0.63, 1.1, 0.7, 0.21, 0.02, 0.36, 1.32, 0.0, 0.03, 0.09, 0.51, 0.35, 0.06, 0.12, 0.01, 0.21, 0.65, 0.43, 0.5, 0.77, 0.01, 0.01, 0.06, 0.02, 0.06, 0.01, 0.1, 0.02, 0.08, 0.02, 0.09, 0.09, 0.02, 0.0, 0.0], "other_optical_frequencies_cm-1": [59, 79, 118, 221, 262, 290, 336, 379, 576], "highest_polar_longitudinal_frequency_cm-1": 639}, "ground_state": {"method": "r²SCAN", "program": "dft", "energy_above_hull_meV_per_atom": 108, "magnetic_order": "none"}, "notes_on_the_results": {"notes": ["Of the 9.60 that the ions add to the mean permittivity, 1.32 comes from the vibration at 220 cm⁻¹ (kinetic energy 43% O, 32% Mg and 21% Sn) and 1.10 from that at 174 cm⁻¹ (51% Sr, 28% Sn and 18% O). The lowest vibration that adds 0.1 or more is at 61 cm⁻¹ (64% Sr, 19% Mg and 12% Sn), and adds 0.23. The polar vibrations' mean frequency, weighted by what each adds and taken over inverse squares, is 177 cm⁻¹.", "The lowest optical vibration's kinetic energy is 45% Sn, 33% Sr and 19% O, and the highest one's 59% O and 40% Mg."]}, "run_times": {"this_property": ["r²SCAN DFPT Γ-point phonons, permittivity and Born charges with their ground state (18 atoms, 80 k-points, further k-points of its own for the field's response): 90 s on 16 vCPUs (Intel Xeon)."]}}